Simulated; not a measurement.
{"formula": "Ba3SrRu2O9", "space_group": "P-3m1", "property": "magnetic ordering temperature, exchange couplings and magnons", "method": {"name": "r²SCAN linear response, with a classical Monte Carlo", "program": "The DFT code and UppASD 6.0.2", "known_error": "On insulators it came within a fifth of the measured ordering temperature for 10 of 16 in our first test, but within a quarter for only 3 of 11 in a second, where it gave 0.5 to 5 times the measured one."}, "notes": ["The spins are turned slightly, with all the electrons free to relax, and the energy is mapped on E = −Σ J e·e over pairs of unit vectors, so a positive J favours parallel spins.", "The magnons are from linear spin-wave theory without anisotropy.", "The response is on a k-mesh of 100 points, with 162 empty bands and a smearing of 0.05 eV.", "Moments on 4d and 5d elements, here Ru, often shrink when they're turned far, which this model leaves out. Of the insulators on which we first tested this response against measurement, only one had such spins.", "The Curie–Weiss temperature is much rougher than an ordering temperature, and can have the wrong sign where couplings compete.", "A coupling's neighbours are the number of such pairs that an atom of its first site has, on average.", "With the same couplings, quantum spins S would have mean-field and Curie–Weiss temperatures (S + 1)/S times as large as these classical ones.", "An element's sites are numbered as they come in the structure.", "The remaining notes are on the crystal's structure and ground state.", "r²SCAN can choose the wrong magnetic order, or give one to a crystal that really has none."], "caution": "The crystal's structure or ground state is in some doubt; see the notes after the results.", "structure": {"cell": {"a": 5.868, "c": 7.411}, "sites": [["Ba", "1a", 0, 0, 0], ["Ba", "2d", "1/3", "2/3", 0.3112], ["Sr", "1b", 0, 0, 0.5], ["Ru", "2d", "1/3", "2/3", 0.8428], ["O", "3e", 0.5, 0, 0], ["O", "6i", 0.1813, 0.8187, 0.6985]], "relaxed_in": "r²SCAN", "starting_structure": "a calculated one from the Alexandria database"}, "values": {"neel_temperature_K": 182, "mean_field_temperature_K": 357, "curie_weiss_temperature_K": -520, "model_keeps_the_order": true, "magnon_bandwidth_meV": 60, "fastest_magnon_speed_km_per_s": 28, "slowest_magnon_speed_km_per_s": 21, "mean_spins_with_what_they_induce_μB": {"Ru": 2.74}, "chief_couplings": [{"pair": "Ru–Ru", "distance_Å": 4.11, "neighbours": 3, "spins": "opposed", "J_meV": -34.0}, {"pair": "Ru–Ru", "distance_Å": 5.87, "neighbours": 6, "spins": "parallel", "J_meV": -3.6}, {"pair": "Ru–Ru", "distance_Å": 6.11, "neighbours": 3, "spins": "opposed", "J_meV": -3.5}]}, "ground_state": {"method": "r²SCAN", "program": "dft", "energy_above_hull_meV_per_atom": 0, "magnetic_order": "antiferromagnetic"}, "notes_on_the_results": {"notes": ["In this calculation it is an insulator. The moment on O2 (0.15 μB) counts as induced, and not as a spin.", "All of one atom's couplings add up to: Ru +92.3 meV. In such a sum each counts as positive where it favours this order. The model fades them out between 7 and 14 Å, and each sum is of the faded ones, though the chief couplings are given whole. In the model, parallel spins lie 113 meV per spin above this order, with the structure held.", "In the model this order is stable against every small turn, so no spiral, canting or other order lies lower.", "The remaining notes are on the crystal's structure and ground state.", "Without a U, the gap in r²SCAN of a compound with moments on an open d shell can be several times too narrow.", "The ground state leaves out spin–orbit coupling, which is strong on Ru, and can change or remove the moments, and with them the order and any gap."]}, "run_times": {"this_property": ["r²SCAN single point (15 atoms, 100 k-points, spin-polarised, light settings): 19 s on 4 vCPUs (AMD EPYC).", "r²SCAN single point with exchange couplings (15 atoms, 100 k-points, spin-polarised): 2.3 min on 16 vCPUs (AMD EPYC).", "UppASD, classical Heisenberg Monte Carlo temperature scan with the model's ground state and spin waves (2 spins and 110 couplings per cell, supercells of some thousands of spins): 21 s on 16 vCPUs (AMD EPYC).", "Together these used 44 vCPU-minutes."]}}